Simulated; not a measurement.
{"formula": "Sr3NiInO6", "space_group": "C2/c", "property": "refractive index and optical absorption", "method": {"name": "r²SCAN+U by independent particles, moved to HSE06's gap, without excitons, local fields, phonons or spin–orbit coupling", "program": "dft", "known_error": "We have no test on magnets, and in our tests on 54 other crystals with direct gaps over 1.2 eV, it missed the refractive index measured below the gap by 3% on average."}, "notes": ["Spin–orbit coupling, which is left out, may change the gap and this spectrum.", "The onsets share the error of HSE06's gap. In our tests on 44 magnetic insulators of 3d metals, HSE06 missed the measured gap, mostly an edge of absorption, by 0.7 eV on average, and was usually too wide.", "Coordinates of k are in the reciprocal axes of the conventional cell.", "The remaining notes are on the crystal's structure and ground state.", "In our tests on oxides, the gap in r²SCAN with a U missed measured ones by 0.5 eV on average, and was about as often too wide as too narrow.", "r²SCAN+U can choose the wrong magnetic order, or give one to a crystal that really has none."], "caution": "Some of these results are doubtful; see the notes after them.", "values": {"refractive_index_at_long_wavelengths": 2.03, "electronic_permittivity": 4.12, "refractive_index_at_589_nm": 2.13, "refractive_index_at_589_nm_by_polarisation": {"at 9° from c": 2.0, "along b": 2.11, "nearly perpendicular to the bc plane": 2.26}, "birefringence_at_long_wavelengths": 0.182, "birefringence_at_589_nm": 0.255, "abbe_number": null, "onset_of_direct_absorption_at_1_per_μm_eV": 2.47, "onset_above_band_gap_eV": 0.18, "onset_of_direct_absorption_at_10_per_μm_eV": 3.39, "direct_absorption_at_589_nm_per_μm": 0, "efficiency_of_an_ideal_solar_cell_0.5_μm_thick_by_direct_absorption_percent": 8.8}, "structure": {"cell": {"a": 9.063, "b": 9.616, "c": 6.85, "beta": 92.45}, "sites": [["Sr", "4e", 0, 0.1192, 0.25], ["Sr", "8f", 0.1865, 0.4333, 0.3794], ["Ni", "4c", 0.25, 0.25, 0], ["In", "4e", 0, 0.7446, 0.25], ["O", "8f", 0.0696, 0.3469, 0.0451], ["O", "8f", 0.1258, 0.0929, 0.9136], ["O", "8f", 0.2221, 0.3214, 0.7048]], "relaxed_in": "r²SCAN+U (U = 2.4 eV on Ni)", "starting_structure": "a calculated one from the Alexandria database"}, "ground_state": {"method": "r²SCAN+U", "program": "dft", "energy_above_hull_meV_per_atom": 0, "magnetic_order": "ferromagnetic", "kind_of_order_is_decided_in_this_method": false}, "notes_on_the_results": {"notes": ["Every transition is moved up by 1.47 eV, which makes the least direct gap 2.45 eV, as in HSE06. The band gap in HSE06 is 2.29 eV, and without phonons nothing is absorbed between the two.", "The transition across r²SCAN+U's least direct gap, at a point near k = (0.16, 0, −0.48), is weak: its Kane energy 2|p|²/m is 0.02 eV, as a mean over polarisations. That is summed over the 2 transitions within about 0.03 eV of the lowest. The first transition at that point whose mean Kane energy is 1 eV or more lies 2.81 eV higher.", "The polarisations' onsets lie close together: their spread, from where one reaches 1 per μm to where all do, is 0.07 eV.", "Up to 9 eV, the mean ε₂, smoothed by 0.1 eV, has peaks of 0.65 at 2.6 eV, 2.2 at 3.9 eV, 4.2 at 5.4 eV and 3.5 at 7.4 eV.", "The mean index rises by 0.1678 from 656 to 486 nm, for an Abbe number of 6.7, which doesn't count, since the crystal absorbs at or near those wavelengths.", "Sunlight (AM1.5G) offers 9.2 mA/cm² above the band gap of 2.29 eV, of which a film 500 nm thick on a mirror, with no reflection at its front, absorbs 4.9 by direct transitions. With only the radiative loss of a perfect absorber with that gap, a film's efficiency would be 8.8%. That is as uncertain as the absorption near the edge.", "The shift exceeds the gap that it corrects, so the strength of the absorption near the edge is uncertain. Where that absorption is strong, the index is uncertain too, even at long wavelengths. In a magnet one shift for all transitions is crude, and those within an ion's own shell, which colour many such crystals, are missing.", "The remaining notes are on the crystal's structure and ground state.", "The magnetic order is undecided, since the lowest states are too close to rank with confidence.", "The gap depends on the order: in r²SCAN+U and on the same k-points, another state, with opposed spins and no net moment, has a gap that is 0.17 eV wider."]}, "run_times": {"this_property": ["HSE06 single point with band energies (22 atoms, 30 k-points, bands at 6 k-points, spin-polarised): 70 s on 16 vCPUs (AMD EPYC).", "r²SCAN+U single point with independent-particle optics (22 atoms, 128 k-points, 203 bands, k·p interpolation between the k-points, spin-polarised): 91 s on 16 vCPUs (AMD EPYC).", "r²SCAN+U single point with independent-particle optics (22 atoms, 128 k-points, 1 k-point for the optics, 69 empty bands, spin-polarised): 70 s on 16 vCPUs (AMD EPYC).", "Together these used 62 vCPU-minutes."]}}